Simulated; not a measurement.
{"formula": "CdIn2TiO6", "space_group": "R3", "property": "relaxed structure and formation energy", "method": {"name": "r²SCAN", "program": "dft", "known_error": "On oxides and halides in our tests, it missed measured formation enthalpies by 0.07 eV per atom and volumes by 1% on average. Its competing phases and elements may have used any of our builds. Put on one zero, their energies agreed within 0.13 meV per atom in nine of ten, but about one magnetic run in fifty ended in another state."}, "notes": ["A learned potential took the relaxation's first steps, and DFT finished it. No distortion of lower symmetry was looked for, except any that an order of spins or orbitals brings, so the crystal may be unstable against one.", "The hull is built from a list of measured and predicted phases of these elements, in the same method. Most of those were relaxed by a learned potential and then loosely by DFT, which in a few left the potential's cell as it was.", "In our tests the cohesive energies of 22 transition metals missed by 0.4 eV per atom on average, and a compound carries its elements' errors in proportion.", "A label such as In1 counts that element's sites, in the structure's order.", "Our list of phases has no other structure of this formula, so none was compared.", "The gap in r²SCAN is typically 20 to 30% too narrow, by our tests."], "values": {"formation_energy_eV_per_atom": -2.145, "energy_above_hull_meV_per_atom": 54, "cohesive_energy_eV_per_atom": 4.91, "band_gap_eV": 2.62, "gap_is_direct": false, "least_direct_gap_eV": 2.89, "density_g_per_cm3": 6.56, "volume_Å3_per_atom": 12.3, "magnetic_order": "none", "dimensions_of_bonding": 3, "is_polar": true, "nearest_neighbours_Å": {"Ti–O": 1.92, "In–O": 2.1, "Cd–O": 2.18}, "neighbours": {"Cd": "6 O (3 at 2.18 and 3 at 2.51 Å) [CdO₆ octahedron, uneven bonds, angles 75 to 108°]", "In1": "6 O (3 at 2.10 and 3 at 2.27 Å) [InO₆ octahedron, angles 76 to 105°]", "In2": "6 O (3 at 2.16 and 3 at 2.21 Å) [InO₆ octahedron, angles 72 to 103°]", "Ti": "6 O (3 at 1.92 and 3 at 2.07 Å) [TiO₆ octahedron, angles 78 to 102°]", "O1": "1 Ti at 1.92 Å, 2 In at 2.16 and 2.27 Å and 1 Cd at 2.51 Å", "O2": "1 Ti at 2.07 Å, 2 In at 2.10 and 2.21 Å and 1 Cd at 2.18 Å"}, "shortest_distances_of_other_pairs_Å": {"In–Ti": 3.05, "Cd–In": 3.2, "Cd–Ti": 3.83, "In–In": 3.92}, "lowest_mixture_of_other_formulas": [{"formula": "In2O3", "space_group": "Ia-3", "share_of_atoms": 0.5, "formation_energy_eV_per_atom": -1.851, "structure_is_from": "the Materials Project"}, {"formula": "CdTiO3", "space_group": "R-3", "share_of_atoms": 0.5, "formation_energy_eV_per_atom": -2.547, "structure_is_from": "the Materials Project"}], "energy_above_that_mixture_meV_per_atom": 54}, "structure": {"cell": {"a": 5.431, "c": 14.451}, "sites": [["Cd", "3a", 0, 0, 0], ["In", "3a", 0, 0, 0.2214], ["In", "3a", 0, 0, 0.7255], ["Ti", "3a", 0, 0, 0.5148], ["O", "9b", 0.0284, 0.3389, 0.1233], ["O", "9b", 0.0641, 0.6827, 0.28]], "relaxed_in": "r²SCAN", "before_relaxation": {"source": "a calculated one from the Alexandria database", "space_group": "R3", "cell": {"a": 5.499, "c": 14.664}, "sites": [["Cd", "3a", 0, 0, 0], ["In", "3a", 0, 0, 0.2226], ["In", "3a", 0, 0, 0.7264], ["Ti", "3a", 0, 0, 0.5154], ["O", "9b", 0.0291, 0.3406, 0.1248], ["O", "9b", 0.065, 0.6831, 0.2809]]}}, "notes_on_the_results": {"notes": ["Through its 6 O, Cd shares a face with 1 In, edges with 3 In, and corners with 3 In and 6 Ti. Through its 6 O, In1 shares a face with 1 Cd, edges with 3 Ti, and corners with 3 Cd and 6 In (In–O–In 124 to 135°). Through its 6 O, In2 shares a face with 1 Ti, edges with 3 Cd, and corners with 6 In (In–O–In 124 to 135°) and 3 Ti. Through its 6 O, Ti shares a face with 1 In, edges with 3 In, and corners with 6 Cd and 3 In.", "The formation energy is relative to hcp Cd, tetragonal In, ω-Ti (lower in r²SCAN than its usual form) and O₂ molecules.", "No moments survive from a start with parallel spins.", "The band gap is indirect, from a point near k = (0, 0, 1) to Γ. The least direct gap lies at a point near k = (0, 0, 0.08). Here k is in the reciprocal axes of the conventional cell."]}, "run_times": {"relaxation_and_ground_state": ["The learned potential PET-MAD, first guess at the structure, which DFT may not use (10 atoms): 10 s on 4 vCPUs (AMD EPYC).", "r²SCAN single point, 2 runs (10 atoms): 17 s (98 k-points, spin-polarised) and 23 s (7×7×7 k-mesh) on 4 vCPUs (Intel Xeon).", "r²SCAN relaxation (10 atoms, 98 k-points, 5 steps): 14 s on 4 vCPUs (Intel Xeon).", "r²SCAN single point with band energies, 5 runs (10 atoms, 98 k-points): from 10 s (bands at 7 k-points) to 20 s (bands at 89 k-points) on 4 vCPUs (Intel Xeon), summing to 64 s.", "Together these used 8.5 vCPU-minutes."]}}